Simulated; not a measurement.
{"formula": "Ba2AuBi5", "space_group": "I4mm", "property": "electric field gradients and quadrupole couplings", "method": {"name": "r²SCAN+rVV10", "program": "dft", "known_error": "These runs use's own PAW data, which differ from the ground state's."}, "notes": ["Spin–orbit coupling is left out, which can move the gradients at and beside Au and Bi. In our tests it moved some heavy elements' by next to nothing, and Bi's in Bi₂Se₃ by over half."], "caution": "Some of these results are doubtful; see the notes after them.", "structure": {"cell": {"a": 7.182, "c": 10.538}, "sites": [["Ba", "4b", 0, 0.5, 0], ["Au", "2a", 0, 0, 0.1566], ["Bi", "2a", 0, 0, 0.4793], ["Bi", "8c", 0.2335, 0.2335, 0.7479]], "relaxed_in": "r²SCAN+rVV10", "starting_structure": "a calculated one from the Alexandria database"}, "values": {"sites": {"Ba": {"Vzz_1e21_V_per_m2": 3.96, "asymmetry": 0.31, "isotope": "137Ba", "quadrupole_coupling_size_MHz": 22.6, "highest_NQR_line_MHz": 11.5}, "Au": {"Vzz_1e21_V_per_m2": 18.3, "asymmetry": 0.0, "isotope": "197Au", "quadrupole_coupling_size_MHz": 243, "highest_NQR_line_MHz": 121}, "Bi1": {"Vzz_1e21_V_per_m2": 72.1, "asymmetry": 0.0, "Vzz_axis": "along c (towards a neighbouring Au)", "isotope": "209Bi", "quadrupole_coupling_size_MHz": 736, "highest_NQR_line_MHz": 123}, "Bi2": {"Vzz_1e21_V_per_m2": 57.8, "asymmetry": 0.86, "Vzz_axis": "at 26° to its shortest bond (to Au)", "isotope": "209Bi", "quadrupole_coupling_size_MHz": 589, "highest_NQR_line_MHz": 92.1}}}, "ground_state": {"method": "r²SCAN+rVV10", "program": "dft", "energy_above_hull_meV_per_atom": 122, "magnetic_order": "none"}, "notes_on_the_results": {"notes": ["The gradients are for atoms at rest. Vzz is the tensor's principal value of largest size. A coupling is the size of eQVzz/h, for the isotope's tabulated quadrupole moment Q (Stone, IAEA, INDC(NDS)-0833, 2021, and for Bi arXiv:2503.19488). A site's number counts its element's sites in the structure's order.", "By Löwdin's projections in the DFT code, Bi1's p orbital along the axis of Vzz holds 0.89 electrons, and the two across it 1.14 each on average; Bi2's p orbital along the axis of Vzz holds 0.96 electrons, and the two across it 1.17 each on average. These counts move charge from anions to cations, so they compare only between sites with like neighbours, and to about 0.03 electron. In our tests such counts followed large changes of a gradient, but not always those of about 10%.", "The gradient at Au is less sure than the known error says. Those of linear gold(I) were 11 to 38% too small, and those of square-planar gold(III) up to 1.9 mm/s off, most of all where the measured one is near zero.", "At Ba and Au, a coarser mesh of k-points may change the gradient by up to a quarter, or by 0.04 × 10²¹ V/m² where it is small.", "Where the asymmetry is near 1, Vzz's sign and axis say little."]}, "run_times": {"this_property": ["r²SCAN+rVV10 single point with electric field gradients (8 atoms, 1,568 k-points): 2.0 min on 4 vCPUs (Intel Xeon).", "r²SCAN+rVV10 single point with electric field gradients on a coarser k-mesh as a check (8 atoms, 9×9×9 k-mesh): 48 s on 4 vCPUs (Intel Xeon).", "r²SCAN+rVV10 single point (8 atoms, 7×7×7 k-mesh): 51 s on 4 vCPUs (Intel Xeon).", "Together these used 15 vCPU-minutes."]}}